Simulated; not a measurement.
{"formula": "MoS2", "space_group": "P6_3/mmc", "property": "point defect", "of": {"defect": "Nb on Mo's site"}, "method": {"name": "r²SCAN+rVV10 supercell at one k-point, searched from several starting structures in PBEsol, corrected for its size, and set against HSE06's band edges", "program": "VASP 6.6.1, with our DFT code for the band edges and the permittivity, and pydefect 0.10.1 for the correction", "known_error": "Twenty-four acceptors' levels were 0.26 eV from measured ones on average, and mostly too deep; formation energies were 0.5 eV off for Schottky and Frenkel pairs, nearly all in halides, and a like calculation of neutral oxygen vacancies was 0.8 eV off."}, "notes": ["Charges from +1 to −1 were calculated, in a supercell of 54 atoms whose images lie 9.5 Å apart. There, at one mean-value k-point, away from Γ, VASP relaxed ten defect structures with PBEsol, and then, with r²SCAN+rVV10, the best at each charge that the defect held. A relaxation stops, often at its first step in the second functional, once it is predicted to gain under 4 meV more in the first or 8 meV in the second, and that gain is counted. One that runs out of steps may have up to 50 meV left. The size correction (after Kumagai and Oba) uses a static permittivity of 4.2 to 13.5 by axis.", "The remaining notes are on the crystal's structure and ground state.", "A crystal with this formula and space group has been made, but this one began from another, predicted structure, and needn't have the same arrangement of atoms.", "The gap in r²SCAN+rVV10 is typically 20 to 30% too narrow, by our tests."], "caution": "Some of these results are doubtful; see the notes after them.", "values": {"host_band_gap_eV": 1.75, "stable_charges": [0, -1], "further_charges_may_be_stable": true, "transition_levels": [{"charges": "0/-1", "above_valence_band_eV": 0.44, "below_conduction_band_eV": 1.3}], "formation_energy_with_fermi_level_at_valence_band_top_eV": {"+1": 0.78, "0": 0.42, "-1": 0.86}, "formation_energy_with_fermi_level_in_mid_gap_eV": -0.01, "growth_for_these_energies": {"favours_the_defect": "most", "chemical_potentials_from_elements_at_0_K_eV": {"Nb": -3.15, "Mo": -2.38}, "in_equilibrium_with": ["solid NbS₂ from the Materials Project"]}, "unpaired_electrons": {"0": 1, "-1": 0}, "capture_of_a_carrier": {"charge_before": 0, "captures": "electron", "zero_phonon_line_eV": 1.3, "relaxation_energy_eV": 0.02, "mean_phonon_energy_meV": null, "huang_rhys_factor": null, "classical_barrier_to_nonradiative_capture_eV": null, "emission_peak_if_radiative_eV": 1.29, "emission_width_at_300_K_eV": 0.07}}, "structure": {"cell": {"a": 3.171, "c": 13.567}, "sites": [["Mo", "2c", "1/3", "2/3", 0.25], ["S", "4e", 0, 0, 0.1353]], "relaxed_in": "r²SCAN+rVV10", "starting_structure": "a calculated one from the Alexandria database"}, "ground_state": {"method": "r²SCAN+rVV10", "program": "our DFT code", "energy_above_hull_meV_per_atom": 24, "magnetic_order": "none"}, "notes_on_the_results": {"notes": ["The perfect crystal gains by a distortion that a defect or a carrier set off in another calculation, so it is probably unstable at 0 K, and these numbers are for the undistorted form.", "Aligned by the mean electrostatic potential, HSE06's valence-band top lies 0.28 eV below r²SCAN+rVV10's, and its conduction-band bottom 0.12 eV above r²SCAN+rVV10's, whose gap is 1.34 eV with the supercell's settings. Unless it is said below, a deep level stays put while those edges move, so its depth changes by that edge's shift.", "No positive state was found to be stable in the gap (though the crossing (+1/0) lies only 0.36 eV inside the valence band).", "At a charge of 0, with one unpaired electron and 73% of the atoms' spin on seven Mo and one Nb, it has 6 S at 2.45 Å, where Mo had 6 S at 2.40 Å. At a charge of −1, it has 6 S at 2.45 Å, where Mo had 6 S at 2.40 Å.", "At a charge of 0 the defect can capture an electron from the conduction-band bottom, which frees 1.30 eV. The atoms then move, by 0.5 amu^½ Å in mass-weighted distance, and give 0.02 eV to phonons, so the emission peaks at 1.29 eV. They relax too little within the cell for the phonons' energy to be told from noise, but by a classical estimate the band is 0.07 eV wide at half its height at 300 K. As it came, that energy is 48 meV, for a Huang–Rhys factor of 0.4, which is only for information. The two states' parabolas cross 23.5 eV up, which is the classical barrier to capture without light. Any error in HSE06's gap passes into these energies. This isn't the light of a transition within Nb's own d or f shells, which wasn't calculated. With so little relaxation the barrier can't be told from noise either. In our tests in GaN, this method's emission peaks were 0.15 to 0.9 eV too low.", "Where Nb has a partly filled d or f shell, its levels are less sure, since r²SCAN misplaces such a shell. At a charge of +1 the defect misses being stable only because an empty level with a wide orbital is taken to move with the valence-band top. If that level is really the defect's own, the defect may turn positive in the gap after all.", "With the Fermi level less than 0.88 eV below the conduction-band bottom its energy is below zero, so it would form until it had pushed the Fermi level back.", "At a charge of +1, where it isn't stable, the last carriers may be the band's own, which only so small a cell holds near the defect. Each charge's spin was chosen at a k-point that splits degenerate levels, and in PBEsol unless another came close there, so a higher one may be the true one. Only the nearest neighbours are listed, so longer bonds may be left out.", "The remaining notes are on the crystal's structure and ground state.", "The crystal lies 24 meV per atom above another structure of this formula, a measured one (COD 1531960) in space group P6_3/mmc too but with its atoms arranged differently."]}, "run_times": {"this_property": ["Our DFT code, r²SCAN single point, 2 runs (6 atoms): 5 s (98 k-points) and 6 s (432 k-points) on 4 vCPUs (AMD EPYC).", "Our DFT code, r²SCAN single point with band energies, 4 runs (6 atoms): from 4 s (98 k-points, bands at 16 k-points) to 6 s (98 k-points, bands at 67 k-points) on 4 vCPUs (AMD EPYC), summing to 20 s.", "Our DFT code, HSE06 single point with band energies (6 atoms, 162 k-points, bands at 1 k-point): 23 s on 16 vCPUs (AMD EPYC).", "Our DFT code, r²SCAN DFPT Γ-point phonons, permittivity and Born charges with their ground state (6 atoms, 162 k-points, further k-points of its own for the field's response): 35 s on 4 vCPUs (AMD EPYC).", "pydefect, finite-size charge corrections, 12 runs: 2 to 3 s each on 4 vCPUs (AMD EPYC), summing to 25 s.", "Its runs, timed or not, include those on the perfect crystal, and any on an element, but not those behind its hull of competing phases."]}}